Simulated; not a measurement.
{"formula": "Y3CuGeSe7", "space_group": "P6_3", "property": "point defect", "of": {"defect": "Cr on Cu's site"}, "method": {"name": "HSE06 supercell at one k-point, with the atoms held where r²SCAN left them after a search in PBEsol, and corrected for its size", "program": "VASP 6.6.1, with our DFT code for the band gap and the permittivities, and pydefect 0.10.1 for the correction", "known_error": "Twelve levels of V to Ni in five semiconductors, none an oxide or halide, lay 0.2 eV too near the valence band on average and up to 0.75."}, "notes": ["Charges from +3 to −3 were calculated, in a supercell of 48 atoms whose images lie 10.3 Å apart. There, at one mean-value k-point, away from Γ, VASP relaxed 42 defect structures with PBEsol, and then, with r²SCAN, the best at each charge that the defect held. A relaxation stops, often at its first step in the second functional, once it is predicted to gain under 4 meV more in the first or 8 meV in the second, and that gain is counted. One that runs out of steps may have up to 50 meV left. The size correction (after Kumagai and Oba) uses a static permittivity of 16.2 to 16.9 by axis.", "Only the nearest neighbours are listed, so longer bonds may be left out.", "The remaining notes are on the crystal's structure and ground state.", "r²SCAN puts Cu's and Ag's filled d levels too high, so such a compound's gap is typically 0.6 to 1.1 eV too narrow, and can close."], "caution": "Some of these results are doubtful; see the notes after them.", "values": {"host_band_gap_eV": 2.06, "stable_charges": null, "transition_levels": [{"charges": "+2/+1", "above_valence_band_eV": 0.88, "below_conduction_band_eV": 1.18}, {"charges": "+1/-1", "above_valence_band_eV": null, "below_conduction_band_eV": null}, {"charges": "-1/-2", "above_valence_band_eV": null, "below_conduction_band_eV": null}]}, "structure": {"cell": {"a": 10.267, "c": 6.18}, "sites": [["Y", "6c", 0.1406, 0.3573, 0], ["Cu", "2a", 0, 0, 0.4282], ["Ge", "2b", "1/3", "2/3", 0.5832], ["Se", "2b", "1/3", "2/3", 0.2038], ["Se", "6c", 0.0938, 0.5724, 0.7456], ["Se", "6c", 0.1064, 0.2615, 0.4491]], "relaxed_in": "r²SCAN", "starting_structure": "a calculated one from the Materials Project"}, "ground_state": {"method": "r²SCAN", "program": "our DFT code", "energy_above_hull_meV_per_atom": 9, "magnetic_order": "none"}, "notes_on_the_results": {"notes": ["VASP then ran HSE06 on seven of the defect's structures and on the perfect cell, with the atoms held. Those are the states that were stable in r²SCAN or might become so, with any other spin that lay lowest in PBEsol but that neither of the two could hold, and the hybrid hasn't tested any other charge. The valence-band top is the perfect cell's highest level, moved by r²SCAN's step from its k-point to the true top, and the gap of 2.1 eV is HSE06's by our DFT code.", "A carrier is widely spread in the hybrid. In so small a cell its exchange with itself and the size correction then make its level too deep, so that isn't settled.", "A charge of −3 isn't counted, since its last carriers are probably the band's own, which only so small a cell holds near the defect.", "As the Fermi level rises through the gap, the defect's charge seems to go from +2 to +1, then −1, then −2, then −3. (+2/+1) lies 0.88 eV above the valence-band top and 1.18 eV below the conduction-band bottom. (+1/−1) isn't settled: at a charge of 0, a further electron may well be held like the one before it, but this method can't show by how much. Whatever that state's energy, the charges +1 and −1 cross 1.90 eV above the valence-band top and 0.17 eV below the conduction-band bottom, so the donor level is at least that deep. The charge of −1 may not be stable at all, since the state at a charge of 0 may lie lower. (−1/−2) isn't settled, and came out 1.96 eV above the valence-band top and 0.10 eV below the conduction-band bottom. (−2/−3) isn't settled, and came out 2.01 eV above the valence-band top and 0.05 eV below the conduction-band bottom.", "Counting from the valence-band top, the study from r²SCAN's energies, in the same gap, has (+2/+1) at 1.09 eV; (+1/0) not settled.", "At a charge of +2, with three unpaired electrons and 90% of the atoms' spin on one Cr, it has 6 Se at 2.54 to 2.72 Å and 1 Cu at 2.64 Å, where Cu had 3 Se at 2.34 Å, and lies 1.4 Å off the site, and one Cu atom has moved 0.9 Å away from the defect's site. At a charge of +1, with four unpaired electrons and 94% of the atoms' spin on one Cr, it has 5 Se at 2.55 to 2.82 Å and 1 Cu at 2.63 Å, where Cu had 3 Se at 2.34 Å, and lies 1.2 Å off the site, and one Cu atom has moved 0.7 Å away from the defect's site. At a charge of −1, with four unpaired electrons and 94% of the atoms' spin on one Cr, it has 5 Se at 2.55 to 2.74 Å and 1 Cu at 2.64 Å, where Cu had 3 Se at 2.34 Å, and lies 1.2 Å off the site, and one Cu atom has moved 0.7 Å away from the defect's site. At a charge of −2, with five unpaired electrons and 91% of the atoms' spin on one Cr, it has 3 Se at 2.54 Å and 1 Cu at 2.70 Å, where Cu had 3 Se at 2.34 Å, and lies 0.8 Å off the site. At a charge of −3, with four unpaired electrons and 91% of the atoms' spin on one Cr, it has 5 Se at 2.54 to 2.89 Å and 1 Cu at 2.61 Å, where Cu had 3 Se at 2.34 Å, and lies 1.1 Å off the site.", "In HSE06 some of the charge is in a band at a charge of 0, so that state is left out.", "At a charge of −1 and −2 a carrier has a wide orbital, which in so small a cell gains up to 0.12 eV too much by exchange with itself, so it may be bound that much less.", "Where Cr has a partly filled d or f shell, its levels are less sure, since its structures and spins come from semilocal functionals, and a hybrid too can misplace such a shell. That near the conduction-band bottom, and at so high a charge, (−1/−2) and (−2/−3) may not lie in the gap at all, given the error of the correction for the cell's size.", "These further numbers aren't settled. A state at a charge of 0 isn't counted, since some of the charge is in a band. If it is counted, then by HSE06's own states, at +3, +2, +1, 0, −1, −2 and −3, the metastable (+1/0) lies 0.04 eV below the conduction-band bottom. The energy of so spread an electron depends on the cell. At its one k-point, the perfect crystal's lowest empty level lies 0.23 eV above the conduction-band bottom, and the electron gains up to 0.12 eV by exchange with itself."]}, "run_times": {"this_property": ["Our DFT code, r²SCAN single point (24 atoms, 36 k-points): 33 s on 4 vCPUs (AMD EPYC).", "Our DFT code, HSE06 single point with band energies (24 atoms, 45 k-points, bands at 2 k-points): 3.8 min on 32 vCPUs (AMD EPYC).", "Our DFT code, r²SCAN single point with band energies (24 atoms, 45 k-points, bands at 4 k-points): 33 s on 4 vCPUs (AMD EPYC).", "Our DFT code, r²SCAN DFPT Γ-point phonons, permittivity and Born charges with their ground state (24 atoms, 45 k-points, further k-points of its own for the field's response): 3.3 min on 16 vCPUs (AMD EPYC).", "pydefect, finite-size charge corrections, 49 runs: 2 s each on 4 vCPUs, summing to 98 s.", "Its runs, timed or not, include those on the perfect crystal, and the semilocal search for the defect's structures."]}}